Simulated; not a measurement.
{"material": "P4/mmm MnPt(101) on Pm-3m VIr₃(111)", "family": "joints between two conductors", "design": {"substrate": "VIr3", "film": "MnPt", "fit": 1}, "method": "One abrupt interface between two stoichiometric slabs in vacuum, at 0 K, with the film strained to the substrate. Indices are on the axes of each space group's standard setting. Each crystal was relaxed beforehand in r²SCAN+rVV10 in VASP. The learned potential PET-MAD ranked its faces and endings, and with D3 chose the arrangement, and but for magnetic metals and some other magnets set the film's thinning and inner displacements and each slab's far face, which DFT holds as they are. r²SCAN+rVV10 in our DFT code (PAW, 480 eV, dipole correction) relaxed up to 6 Å on each side of the interface, and the same atoms of each slab alone, for up to three pairs of endings. The values are those of the pair with the highest work of separation less the cost of its two cuts, which is the potential's less what the bare slabs gain in DFT.", "check_against_measurements": {"summary": "The works were compared with published values for 30 pairs. The 6 pairs of solid elements, whose values rest on estimated surface energies, were 0.27 J/m² off (root mean square), but the 24 of a metal on a carbide, nitride or boride, mostly measured as liquid drops and then raised by 28% (the median by which the solid metals' calculated surface energies exceed their liquids' measured surface tensions), were 1.3 J/m² too high on average, and their differences hardly beat predicting none (1.15 against 1.26 J/m²). The work functions of 41 faces, nearly all of elements, were 0.31 eV off, and 0.11 eV too low on average. Works between other compounds, and the distance, are unchecked. About a fifth of the library was added after this comparison: most of its magnets, ordered alloys and semimetals, every crystal of over 24 atoms, and those with Pr, Nd or a noble gas.", "properties": {"work of separation": {"bar": "missed, with an error in a change of 1.18 J/m², against a bar of 0.45 and 1.44 for predicting no change", "least_change_taken_as_resolved": "1.45 J/m²"}, "contact potential": {"bar": "missed, with an error in a change of 0.41 eV, against a bar of 0.30 and 0.82 for predicting no change", "least_change_taken_as_resolved": "0.45 eV"}}}, "warnings": ["r²SCAN often makes a magnetic metal's moments too large, as it may MnPt's.", "Nothing tests how far the two crystals would react in time, or whether this interface could be grown. Other faces, endings or oxygen contents can give very different values."], "substrate": {"formula": "VIr3", "space_group": "Pm-3m", "lattice_lengths_A": [3.8, 3.8, 3.8], "face": "(111)", "cells_in_the_ending": 1, "outer_planes_before_relaxing": "VIr₃, VIr₃ at 2.2 Å", "on_the_relaxed_bare_face": "each element's outermost atom lies at a depth of 0.0 Å for Ir and 0.1 Å for V", "bare_work_function_eV": 5.49}, "film": {"formula": "MnPt", "space_group": "P4/mmm", "lattice_lengths_A": [2.826, 2.826, 3.649], "face": "(101)", "cells_in_the_ending": 1, "outer_planes_before_relaxing": "Mn₂Pt₂, Mn₂Pt₂ at 2.2 Å", "on_the_relaxed_bare_face": "each element's outermost atom lies at a depth of 0.0 Å for Mn and 0.1 Å for Pt", "note": "The lattice lengths are the unstrained crystal's, and the bare levels the strained film's.", "bare_work_function_eV": 5.1}, "fit": "1 cell of MnPt(101) on 1 of VIr₃(111), with [11-1] along [10-1], in 25.0 Å² and 48 atoms; the film is strained by +0.8% and −4.9% in the plane and +2.2% along its normal", "values": {"work_of_separation_J_per_m2": 4.73, "shortest_distance_across_A": 2.65, "contact_potential_eV": -0.39}, "standard_errors": {}, "definitions": {"work_of_separation_J_per_m2": "The energy to part the interface into two relaxed slabs, with the film still strained.", "shortest_distance_across_A": "The shortest distance between an atom of the substrate and one of the film.", "contact_potential_eV": "The film's work function less the substrate's, on the bare faces that join."}, "search": ["the learned potential PET-MAD, with D3's dispersion, relaxed 32 placings, and has a work of separation of 6.08 J/m² for this one", "VIr₃ ends, before relaxing and in one cell of its face, in VIr₃, VIr₃ at 2.2 Å", "MnPt ends, before relaxing and in one cell of its face, in Mn₂Pt₂, Mn₂Pt₂ at 2.2 Å", "MnPt's (101) is (111) on the fcc-like axes that are often used for it", "the potential has no spin, and was given V in place of Mn", "in the search, magnetic MnPt kept its bulk's structure throughout"], "other_endings": [], "bonding": "shortest distance across 2.65 Å (Mn–Ir, the film's atom first); contacts within 1.17 times their covalent radii and 0.7 Å of both atoms' shortest: Mn–Ir 20.0 per nm² at 2.65–2.76 Å, Pt–V 8.0 per nm² at 2.76 Å, Pt–Ir 16.0 per nm² at 2.76–2.78 Å, Mn–V 4.0 per nm² at 2.85 Å", "magnetism": ["bulk MnPt is antiferromagnetic, with 4.0 µB on Mn, which came lowest from 6 collinear starts in VASP's r²SCAN before it was relaxed, by 72 meV for each magnetic atom; longer and non-collinear orders weren't tried, and the real crystal's may differ", "in our DFT code's spheres, which differ from VASP's, its magnetic atoms nearest the interface have 3.8 µB on Mn, against 4.1 µB on Mn at the bare face; inside the slab they have 4.0 µB on Mn", "MnPt's cells are counted as magnetic ones, and its slab's moments needn't cancel", "with spins started as in the bulk, the joined cell has −0.3 µB, and its parts 0.0"], "moments_of_the_structures_atoms_bohr_magnetons": [-0.01, -0.01, -0.01, -0.01, 0.02, -0.0, -0.0, -0.0, -0.01, 0.0, 0.01, 0.01, -0.02, 0.01, 0.01, 0.01, 0.06, 0.04, 0.03, 0.03, -0.57, 0.01, 0.06, 0.06, 4.11, 0.0, -4.11, 0.0, 3.99, 0.0, -3.99, 0.0, 3.95, 0.0, -3.95, 0.0, 3.93, -0.0, -3.93, -0.0, 3.88, -0.0, -3.92, -0.0, 3.85, -0.01, -3.76, -0.01], "structure": {"cell_A": [[5.374, 0.0, 0.0], [-2.687, 4.654, 0.0], [0.0, 0.0, 38.4]], "symbols": "V Ir Ir Ir V Ir Ir Ir V Ir Ir Ir V Ir Ir Ir V Ir Ir Ir V Ir Ir Ir Mn Pt Mn Pt Mn Pt Mn Pt Mn Pt Mn Pt Mn Pt Mn Pt Mn Pt Mn Pt Mn Pt Mn Pt", "substrate_atoms": 24, "positions_from_the_learned_potential_A": [[2.69, 1.55, 7.01], [-1.31, 3.86, 6.95], [0.0, 1.59, 6.95], [1.32, 3.86, 6.95], [-0.0, 3.1, 8.99], [4.03, 0.77, 9.08], [2.69, 3.11, 9.08], [1.34, 0.77, 9.08], [-2.68, 4.65, 11.33], [1.34, 2.32, 11.28], [2.69, 0.0, 11.28], [4.03, 2.33, 11.28], [2.69, 1.55, 13.4], [-1.35, 3.88, 13.47], [-0.0, 1.55, 13.47], [1.34, 3.88, 13.47], [0.01, 3.1, 15.71], [4.03, 0.78, 15.67], [2.69, 3.1, 15.66], [1.34, 0.78, 15.66], [-0.0, 0.0, 17.75], [1.33, 2.33, 17.83], [0.02, 4.65, 17.88], [-1.33, 2.31, 17.88], [0.51, 2.8, 31.45], [3.2, 2.8, 31.45], [4.54, 0.48, 31.45], [1.86, 0.48, 31.45], [-2.0, 4.26, 29.17], [0.68, 4.26, 29.17], [2.03, 1.93, 29.17], [-0.66, 1.93, 29.17], [3.54, 1.06, 26.89], [0.85, 1.06, 26.89], [-0.49, 3.39, 26.89], [2.19, 3.39, 26.89], [1.02, 2.52, 24.6], [3.7, 2.52, 24.6], [5.05, 0.19, 24.6], [2.36, 0.19, 24.6], [-1.5, 3.97, 22.32], [1.18, 3.97, 22.32], [2.53, 1.64, 22.32], [-0.16, 1.64, 22.32], [4.04, 0.77, 20.03], [1.35, 0.77, 20.03], [0.01, 3.1, 20.03], [2.7, 3.1, 20.03]], "relaxed_positions_A": [[2.69, 1.55, 7.01], [-1.31, 3.86, 6.95], [0.0, 1.59, 6.95], [1.32, 3.86, 6.95], [-0.0, 3.1, 8.99], [4.03, 0.77, 9.08], [2.69, 3.11, 9.08], [1.34, 0.77, 9.08], [-2.68, 4.65, 11.33], [1.34, 2.32, 11.28], [2.69, 0.0, 11.28], [4.03, 2.33, 11.28], [2.69, 1.55, 13.4], [-1.34, 3.88, 13.47], [-0.0, 1.55, 13.48], [1.34, 3.88, 13.47], [0.0, 3.1, 15.76], [4.04, 0.77, 15.68], [2.69, 3.11, 15.66], [1.34, 0.77, 15.66], [0.02, -0.01, 17.77], [1.34, 2.33, 17.79], [-0.01, 4.65, 17.85], [-1.35, 2.33, 17.85], [0.62, 2.75, 31.4], [3.3, 2.75, 31.4], [4.65, 0.42, 31.4], [1.96, 0.42, 31.4], [-1.9, 4.2, 29.11], [0.78, 4.2, 29.11], [2.13, 1.87, 29.11], [-0.56, 1.87, 29.11], [3.64, 1.0, 26.83], [0.95, 1.0, 26.83], [-0.39, 3.33, 26.83], [2.3, 3.33, 26.83], [1.05, 2.5, 24.59], [3.74, 2.5, 24.57], [5.08, 0.17, 24.58], [2.39, 0.17, 24.57], [-1.52, 3.98, 22.31], [1.17, 3.98, 22.33], [2.51, 1.65, 22.33], [-0.18, 1.65, 22.33], [3.95, 0.82, 20.08], [1.26, 0.81, 20.09], [-0.06, 3.14, 20.02], [2.61, 3.16, 20.09]], "largest_force_eV_per_A": 0.037}, "run_times": ["structure search with the learned potential PET-MAD and D3 (48 atoms): 116 s on 16 vCPUs (AMD EPYC).", "r²SCAN+rVV10 relaxation of a slab in our DFT code, 3 runs (24 to 48 atoms): 65 to 302 s each on 16 vCPUs (AMD EPYC, Intel Xeon).", "r²SCAN+rVV10 single point of a slab in our DFT code, 3 runs (24 to 48 atoms): 46 to 352 s each on 16 vCPUs (AMD EPYC, Intel Xeon)."]}